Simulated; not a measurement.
{"material": "amorphous SiO₂/largely crystalline HfO₂ with an oxide layer of 75% Al and 25% Ca", "family": "dipole layers between amorphous silica and largely crystalline hafnia", "design": {"dopant": "Ca", "codopant": "Al", "share": 75}, "added_cations_1e14_per_cm2": {"Al": 5.44, "Ca": 1.81}, "method": "Learned potentials made this structure. NEP89 quenched the two films, and PET-MAD relaxed them, and then, with every mass set to 25 u, melted the middle of the stack at 5000 K, held it at 3200 K for 4.5 ps, cooled it to 1400 K in 9 ps and then to 100 K, and relaxed it. r²SCAN at 500 eV (PAW, Γ point, dipole correction) then relaxed it for up to 12 steps, towards 0.12 eV/Å. Atoms tagged 0 stayed where the potentials put them, and those tagged 2 moved as one body. The undoped stacks' and crystalline oxides' values were calculated beforehand in the DFT code, with the same PAW files. A threshold shift is the vacuum step of a blank, which is the same stack with a layer of HfO₂, less this stack's.", "check_against_measurements": "This method missed its check: for six elements, differences between mean shifts were 0.32 V off, where 0.25 was allowed and predicting no change gives 0.44. That supports a large change's direction, and not its size. The other quantities are unchecked. Measured with Al alone, in other stacks: +40 mV for each 10¹⁴/cm² (Suarez-Segovia et al., IEEE Electron Device Letters), and +0.12 V for 0.56 nm of its oxide (Zheng et al., IEEE Transactions on Electron Devices, 2022). No measured shift was compared for Ca.", "limits": "There is no silicon channel, gate metal or fixed charge, and the layer was put at the interface by hand. The potentials have no explicit long-range electrostatics. PET-MAD's energies favour large dipoles more than r²SCAN's do, so it probably exaggerates differences between layers. The slab's free faces can set its gap. The melt's height is fixed by an assumed volume for each oxide, which the added thickness mostly repeats.", "note": "This is one small glass. Its step scatters from glass to glass by 0.6 to 1.2 V, depending on the layer, so only the mean of many is a prediction. A state's shares are as the DFT code divides it among the atoms, and another division would give other shares.", "zero_of_the_shifts": "The blank only adds HfO₂ to HfO₂, which should shift nothing, yet its vacuum step lies 0.26 ± 0.05 V from that of the stack with no layer, for an unknown cause. So the zero of these shifts is unsure by about that much, and those from the blank were mostly more negative than the measured ones. This layer's mean shift is negative from the blank and positive from the stack with no layer, so the calculation doesn't show which way it moves a threshold.", "threshold_shift_of_all_cells_V": {"mean": -0.211, "standard_error": 0.076, "cells": 126, "mean_from_the_stack_with_no_layer": 0.06}, "r2SCAN": {"vacuum_step_hafnia_less_silica_eV": -0.419, "slab_gap_eV": 4.156, "highest_filled_state_shares": {"O": 0.96, "Si": 0.0, "Hf": 0.04, "Al": 0.0, "Ca": 0.0}, "lowest_empty_state_shares": {"O": 0.67, "Si": 0.21, "Hf": 0.03, "Al": 0.04, "Ca": 0.04}, "threshold_shift_V": -0.726, "largest_force_left_eV_per_angstrom": 0.136, "dopants": {"Al": {"effective_coordination_number": 3.89, "oxygen_bond_angstrom": 1.772, "share_of_its_oxygens_on_Si": 0.58, "share_of_its_oxygens_on_Hf": 0.42}, "Ca": {"effective_coordination_number": 3.91, "oxygen_bond_angstrom": 2.306, "share_of_its_oxygens_on_Si": 0.38, "share_of_its_oxygens_on_Hf": 0.5}}, "Si_O_Si_bridges": 39, "oxygens_on_one_Si": 18, "O_O_bonds": 0}, "structure_from_the_learned_potentials": {"cell_angstrom": [10.5, 10.5, 28.0], "elements": "O O O O O O O O O Si O O Si Si O Si Si Si O O O O O O O Si O O O O O Si O O O O O O O O O O Si Si Si O Si O O O Si O O O Si Si O O Si Si Si O Si O Si Si O O Si O Si Si O Hf O O Hf Hf Hf O O Hf Hf O O O O Hf O O O O Hf Hf Hf Hf Hf O O O O Hf Hf O O O Hf O Hf O O O Hf Hf O O Hf O O Hf O Hf O O O Hf Hf O O O O O O Hf O O O O O O O O O O O Al Al Ca Al O O O O Al Al O O Ca O O O O Al", "tags": "0110111011010100010100100010011100100001110011011111110100010000010011112111221212211112112211111122211222221222112122222212122111112212221211111111111111111111111", "positions_angstrom": [[2.528, 2.356, 7.552], [1.926, 8.336, 10.654], [8.86, 3.568, 11.048], [9.384, 2.866, 5.279], [3.357, 2.218, 12.325], [9.566, 5.994, 12.082], [1.197, 1.295, 13.931], [5.701, 1.542, 7.937], [4.235, 1.776, 10.05], [2.308, 8.829, 9.092], [9.777, 0.232, 5.548], [10.193, 9.552, 10.669], [1.121, 2.605, 8.326], [6.524, 1.953, 16.476], [4.651, 5.591, 5.009], [5.046, 5.304, 8.163], [5.757, 1.38, 6.324], [10.18, 10.37, 9.27], [10.267, 6.33, 7.364], [2.944, 3.652, 15.082], [6.161, 8.542, 7.666], [0.676, 4.146, 8.169], [7.196, 8.148, 12.809], [8.3, 8.687, 5.997], [2.06, 7.514, 8.15], [2.782, 2.344, 5.933], [2.102, 0.286, 11.277], [6.246, 7.569, 5.224], [6.214, 5.723, 7.131], [9.442, 1.261, 9.75], [1.317, 10.12, 8.798], [8.61, 5.186, 11.097], [2.756, 3.814, 5.245], [6.211, 10.37, 5.85], [6.934, 1.98, 10.285], [10.495, 1.789, 7.484], [9.468, 9.701, 8.003], [2.093, 6.323, 5.84], [4.251, 1.66, 5.711], [3.872, 9.138, 8.939], [1.622, 2.408, 9.91], [6.115, 8.793, 10.239], [6.706, 8.83, 6.17], [8.045, 3.649, 5.865], [1.082, 9.521, 11.537], [5.435, 0.192, 12.29], [3.29, 5.213, 5.828], [8.911, 1.377, 12.358], [0.685, 0.346, 16.882], [4.851, 6.658, 9.067], [2.802, 1.664, 10.8], [5.46, 3.96, 9.042], [5.841, 2.843, 13.035], [7.06, 5.56, 11.35], [1.117, 7.121, 6.878], [4.928, 1.568, 12.886], [1.428, 1.684, 5.284], [7.371, 4.934, 5.037], [9.78, 4.975, 8.13], [9.356, 4.122, 15.301], [6.162, 5.963, 5.526], [6.855, 2.518, 5.889], [9.676, 9.382, 6.432], [8.59, 4.231, 7.305], [10.389, 1.69, 5.852], [5.287, 8.262, 8.997], [3.717, 4.89, 7.358], [0.492, 8.458, 6.187], [4.023, 10.042, 14.965], [9.293, 5.514, 9.574], [5.628, 2.347, 9.344], [8.494, 2.006, 10.911], [3.484, 9.026, 22.991], [1.649, 6.107, 15.056], [2.155, 5.498, 16.981], [2.106, 6.459, 13.037], [1.735, 2.626, 22.561], [1.736, 7.875, 22.558], [5.489, 7.043, 15.709], [6.987, 6.586, 22.927], [5.721, 3.167, 15.747], [3.484, 5.211, 21.46], [5.236, 7.874, 22.559], [7.113, 5.08, 19.288], [2.399, 2.683, 17.842], [5.923, 5.717, 14.057], [7.619, 2.404, 17.643], [10.489, 10.461, 21.46], [0.741, 7.847, 15.366], [8.054, 4.216, 14.394], [10.483, 3.776, 22.984], [5.234, 9.341, 21.171], [1.401, 1.169, 18.602], [5.005, 1.238, 18.934], [9.236, 8.619, 19.075], [5.599, 6.43, 18.832], [3.708, 3.942, 17.008], [7.306, 7.879, 18.821], [10.486, 6.587, 22.927], [3.487, 1.336, 22.933], [1.736, 4.09, 21.169], [6.63, 9.312, 17.358], [1.185, 9.791, 15.054], [8.738, 9.345, 21.167], [1.738, 1.364, 20.979], [8.739, 6.616, 20.973], [8.735, 2.624, 22.554], [10.486, 9.028, 22.985], [9.258, 1.057, 16.773], [6.983, 3.774, 22.98], [5.232, 1.362, 20.973], [6.987, 1.335, 22.924], [8.797, 3.888, 18.626], [1.539, 6.093, 18.806], [5.235, 6.613, 20.975], [4.821, 7.606, 12.312], [5.234, 2.625, 22.554], [8.735, 4.093, 21.166], [8.741, 1.365, 20.971], [10.485, 5.21, 21.459], [1.738, 6.612, 20.976], [6.986, 10.458, 21.458], [10.48, 10.232, 19.431], [3.486, 3.777, 22.986], [5.343, 9.214, 15.285], [6.985, 5.21, 21.459], [3.486, 10.459, 21.464], [0.003, 4.939, 19.326], [4.178, 1.143, 14.343], [5.083, 7.988, 17.617], [9.103, 4.594, 16.845], [3.29, 0.312, 19.269], [1.738, 9.339, 21.167], [8.737, 7.877, 22.555], [6.606, 10.48, 19.234], [3.485, 6.585, 22.931], [10.486, 1.335, 22.93], [5.233, 4.091, 21.164], [2.907, 10.266, 16.072], [6.986, 9.026, 22.984], [0.303, 7.581, 18.533], [7.312, 7.836, 15.983], [7.515, 1.042, 15.586], [0.088, 4.968, 14.713], [9.688, 10.384, 14.859], [6.352, 6.595, 12.556], [6.361, 3.983, 14.279], [8.893, 8.2, 14.286], [9.856, 1.344, 13.846], [9.754, 2.512, 15.238], [3.569, 5.65, 19.273], [8.658, 9.738, 17.502], [3.119, 9.308, 13.784], [5.941, 9.048, 11.936], [2.632, 2.248, 14.135], [4.961, 3.069, 18.316], [5.22, 5.524, 17.015], [0.963, 6.236, 11.196], [0.657, 9.158, 13.005], [3.595, 6.976, 14.992], [5.518, 0.745, 17.02], [10.072, 2.252, 18.345], [3.405, 7.596, 13.333]]}, "structure_after_r2SCAN": {"cell_angstrom": [10.5, 10.5, 28.0], "elements": "O O O O O O O O O Si O O Si Si O Si Si Si O O O O O O O Si O O O O O Si O O O O O O O O O O Si Si Si O Si O O O Si O O O Si Si O O Si Si Si O Si O Si Si O O Si O Si Si O Hf O O Hf Hf Hf O O Hf Hf O O O O Hf O O O O Hf Hf Hf Hf Hf O O O O Hf Hf O O O Hf O Hf O O O Hf Hf O O Hf O O Hf O Hf O O O Hf Hf O O O O O O Hf O O O O O O O O O O O Al Al Ca Al O O O O Al Al O O Ca O O O O Al", "tags": "0110111011010100010100100010011100100001110011011111110100010000010011112111221212211112112211111122211222221222112122222212122111112212221211111111111111111111111", "positions_angstrom": [[2.528, 2.356, 7.552], [2.031, 8.327, 10.587], [8.891, 3.454, 11.029], [9.384, 2.866, 5.279], [3.232, 2.087, 12.321], [9.264, 5.94, 12.15], [1.05, 0.95, 13.821], [5.701, 1.542, 7.937], [4.216, 1.776, 10.059], [2.354, 8.839, 9.04], [9.777, 0.232, 5.548], [10.244, 9.431, 10.559], [1.121, 2.605, 8.326], [6.302, 1.416, 16.207], [4.651, 5.591, 5.009], [5.046, 5.304, 8.163], [5.757, 1.38, 6.324], [10.232, 10.35, 9.232], [10.267, 6.33, 7.364], [2.754, 3.346, 15.034], [6.161, 8.542, 7.666], [0.676, 4.146, 8.169], [7.004, 7.796, 12.713], [8.3, 8.687, 5.997], [2.06, 7.514, 8.15], [2.782, 2.344, 5.933], [2.054, 0.249, 11.21], [6.246, 7.569, 5.224], [6.214, 5.723, 7.131], [9.488, 1.215, 9.721], [1.355, 10.122, 8.732], [8.502, 5.037, 11.076], [2.756, 3.814, 5.245], [6.211, 10.37, 5.85], [6.937, 1.94, 10.204], [10.495, 1.789, 7.484], [9.468, 9.701, 8.003], [2.093, 6.323, 5.84], [4.251, 1.66, 5.711], [3.905, 9.163, 8.857], [1.593, 2.389, 9.897], [6.117, 8.696, 10.224], [6.706, 8.83, 6.17], [8.045, 3.649, 5.865], [1.127, 9.443, 11.454], [5.203, -0.107, 12.188], [3.29, 5.213, 5.828], [8.797, 1.159, 12.241], [0.452, -0.181, 16.676], [4.816, 6.656, 9.035], [2.761, 1.639, 10.766], [5.439, 3.949, 9.021], [5.756, 2.489, 12.796], [6.919, 5.301, 11.14], [1.117, 7.121, 6.878], [4.76, 1.28, 12.796], [1.428, 1.684, 5.284], [7.371, 4.934, 5.037], [9.78, 4.975, 8.13], [9.152, 3.671, 15.07], [6.162, 5.963, 5.526], [6.855, 2.518, 5.889], [9.676, 9.382, 6.432], [8.59, 4.231, 7.305], [10.389, 1.69, 5.852], [5.28, 8.243, 8.974], [3.717, 4.89, 7.358], [0.492, 8.458, 6.187], [3.843, 9.677, 14.779], [9.291, 5.467, 9.603], [5.606, 2.342, 9.338], [8.468, 1.908, 10.85], [3.136, 8.404, 22.686], [1.491, 5.625, 14.774], [1.833, 5.171, 16.738], [1.913, 6.11, 12.748], [1.387, 2.004, 22.256], [1.388, 7.253, 22.253], [5.231, 6.537, 15.471], [6.639, 5.964, 22.622], [5.746, 2.694, 15.44], [3.136, 4.589, 21.155], [4.887, 7.252, 22.254], [6.796, 4.525, 19.002], [2.06, 2.233, 17.743], [5.718, 5.295, 13.799], [7.37, 1.817, 17.406], [10.141, 9.839, 21.155], [0.552, 7.373, 15.077], [7.957, 3.913, 14.05], [10.135, 3.154, 22.679], [4.886, 8.719, 20.866], [1.103, 0.643, 18.409], [4.664, 0.683, 18.628], [8.887, 8.08, 18.78], [5.415, 5.996, 18.559], [3.352, 3.599, 17.085], [7.006, 7.309, 18.521], [10.138, 5.965, 22.622], [3.138, 0.714, 22.628], [1.388, 3.468, 20.864], [6.353, 8.884, 16.954], [1.009, 9.318, 14.878], [8.389, 8.723, 20.862], [1.389, 0.742, 20.674], [8.39, 5.994, 20.668], [8.387, 2.002, 22.248], [10.138, 8.406, 22.68], [9.022, 0.505, 16.561], [6.634, 3.153, 22.675], [4.884, 0.74, 20.668], [6.638, 0.713, 22.619], [8.476, 3.337, 18.352], [1.152, 5.59, 18.548], [4.887, 5.991, 20.67], [4.654, 7.296, 12.112], [4.885, 2.003, 22.249], [8.386, 3.471, 20.861], [8.393, 0.743, 20.666], [10.137, 4.588, 21.154], [1.39, 5.99, 20.67], [6.637, 9.836, 21.153], [10.142, 9.678, 19.139], [3.137, 3.156, 22.681], [5.148, 8.795, 15.025], [6.636, 4.588, 21.153], [3.137, 9.838, 21.159], [-0.34, 4.393, 19.032], [3.985, 0.812, 14.225], [4.823, 7.53, 17.315], [8.79, 4.112, 16.594], [2.968, -0.274, 18.984], [1.39, 8.717, 20.862], [8.388, 7.255, 22.25], [6.264, 9.908, 18.89], [3.137, 5.963, 22.625], [10.138, 0.714, 22.625], [4.885, 3.469, 20.859], [2.719, 9.82, 15.891], [6.638, 8.404, 22.679], [-0.066, 7.053, 18.233], [7.053, 7.322, 15.709], [7.238, 0.314, 15.45], [-0.028, 4.409, 14.531], [9.531, 9.94, 14.61], [6.156, 6.271, 12.367], [6.272, 3.608, 14.038], [8.71, 7.638, 14.121], [9.736, 0.944, 13.691], [9.417, 2.033, 15.078], [3.194, 4.915, 18.923], [8.394, 9.169, 17.201], [2.956, 8.966, 13.57], [5.787, 8.77, 11.909], [2.454, 1.94, 14.088], [4.702, 2.538, 18.069], [4.988, 5.042, 16.789], [0.53, 6.558, 11.155], [0.592, 8.813, 12.789], [3.38, 6.583, 14.715], [5.174, 0.299, 16.702], [9.787, 1.725, 18.126], [3.2, 7.251, 13.079]]}, "run_times": ["melt and quench of 2 cells with the learned potential PET-MAD, 64 runs (163 atoms): 1,989 to 5,285 s each on 4 vCPUs (AMD EPYC, Intel Xeon).", "r²SCAN relaxation, 127 runs (163 atoms): 100 to 832 s each on 16 vCPUs (AMD EPYC, Intel Xeon).", "HSE06 single point, 4 runs (163 atoms): 403 to 799 s each on 16 vCPUs (AMD EPYC, Intel Xeon)."]}